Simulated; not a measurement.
{"formula": "ZnFe2O4", "space_group": "Fd-3m", "property": "the band gap in LAK, TASK, mTASK or HLE17, semilocal stand-ins for a hybrid", "method": {"name": "a meta-GGA made for gaps, starting from the crystal as relaxed in r²SCAN+U (U = 2.5 eV on Fe)", "program": "VASP 6.6.1", "settings": {"functional": "TASK"}, "run_in": "TASK", "in_general": "Each meta-GGA is self-consistent on the ground state's structure and magnetic order, without spin–orbit coupling. Against measured gaps, our mean signed errors for s–p semiconductors and for insulators over 4.5 eV were: TASK +0.1 and −0.5 eV, mTASK +0.4 and +0.5, LAK −0.2 and −2.4, HLE17 −0.3 and −1.7, and r²SCAN −0.6 and −2.5. All were low for oxides with empty d shells, and TASK averaged −0.7 in oxides and fluorides. VASP gives the levels, and our own scripts find the band edges. Any check in GPAW calls Libxc through a wrapper of our own for LAK and HLE17, and makes some of its PAW files afresh."}, "structure": {"origin_choice": 2, "cell": {"a": 8.449}, "sites": [["Zn", "8a", 0.125, 0.125, 0.125], ["Fe", "16d", 0.5, 0.5, 0.5], ["O", "32e", 0.26, 0.26, 0.26]], "relaxed_in": "r²SCAN+U (U = 2.5 eV on Fe)", "starting_structure": "a measured one from the Crystallography Open Database"}, "values": {"band_gap_in_TASK_in_eV": 1.69, "excess_of_the_least_direct_gap_over_the_band_gap_in_TASK_in_eV": 0.01}, "notes_on_the_results": {"notes": ["Band gap in TASK, by VASP, on the structure and in the magnetic order that r²SCAN+U gave: 1.69 eV, indirect. The least direct gap is 1.71 eV. That is in the zone of the magnetic cell, which is twice as large as the crystal's primitive cell and folds its bands.", "Band gap in r²SCAN+U itself, by our DFT code in the ground state: 1.89 eV, indirect.", "Moments within atomic spheres in TASK: Fe 4.06 μB (r²SCAN+U has 4.01), O 0.10 to 0.29 μB (r²SCAN+U has 0.10 to 0.28)."]}, "run_times": {"this_calculation": ["VASP, TASK ground state and band-edge search, including its r²SCAN start (28 atoms, 36 k-points, spin-polarised): 97 min on 16 vCPUs (AMD EPYC)."]}}